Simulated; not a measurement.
{"formula": "Ca3Ag4Ga2", "space_group": "C2/m", "property": "electric field gradients and quadrupole couplings", "method": {"name": "r²SCAN", "program": "dft", "known_error": "In our tests on 74 crystals, 83 quadrupole couplings of various elements lay typically 10% from the measured ones, and within 25% four times in five, though small ones can be far off."}, "notes": ["The gradients are for atoms at rest. Vzz is the tensor's principal value of largest size. A coupling is the size of eQVzz/h, for the isotope's tabulated quadrupole moment Q (Stone, IAEA, INDC(NDS)-0833, 2021). A site's number counts its element's sites in the structure's order."], "caution": "Some of these results are doubtful; see the notes after them.", "structure": {"cell": {"a": 10.802, "b": 4.65, "c": 8.799, "beta": 112.65}, "sites": [["Ca", "2a", 0, 0, 0], ["Ca", "4i", 0.3556, 0, 0.3134], ["Ag", "4i", 0.0934, 0, 0.4172], ["Ag", "4i", 0.2768, 0, 0.9289], ["Ga", "4i", 0.351, 0, 0.6787]], "relaxed_in": "r²SCAN", "starting_structure": "a calculated one from the Alexandria database"}, "values": {"sites": {"Ca1": {"Vzz_1e21_V_per_m2": -1.38, "asymmetry": 0.2, "isotope": "43Ca", "quadrupole_coupling_size_MHz": 1.36, "highest_NQR_line_MHz": 0.291}, "Ca2": {"Vzz_1e21_V_per_m2": 0.51, "asymmetry": 0.51, "isotope": "43Ca", "quadrupole_coupling_size_MHz": 0.507, "highest_NQR_line_MHz": 0.106}, "Ag1": {"Vzz_1e21_V_per_m2": -8.29, "asymmetry": 0.28}, "Ag2": {"Vzz_1e21_V_per_m2": 12.6, "asymmetry": 0.48}, "Ga": {"Vzz_1e21_V_per_m2": 8.11, "asymmetry": 0.36, "Vzz_axis": "towards a neighbouring Ag", "isotope": "69Ga", "quadrupole_coupling_size_MHz": 33.5, "highest_NQR_line_MHz": 17.1}}}, "ground_state": {"method": "r²SCAN", "program": "dft", "energy_above_hull_meV_per_atom": 50, "magnetic_order": "none"}, "notes_on_the_results": {"notes": ["By Löwdin's projections, Ga's p orbital along the axis of Vzz holds 0.82 electrons, and the two across it 0.98 each on average. These counts move charge from anions to cations, so they compare only between sites with like neighbours, and to about 0.03 electron. In our tests an imbalance of under 0.2 electron followed the gradient poorly.", "At Ca1, Ca2, Ag1 and Ag2, a coarser mesh of k-points may change the gradient by up to a quarter, or by 0.04 × 10²¹ V/m² where it is small."]}, "run_times": {"this_property": ["r²SCAN single point with electric field gradients, 2 runs (9 atoms): 22 s (980 k-points) and 35 s (1,920 k-points) on 16 vCPUs (AMD EPYC).", "r²SCAN single point (9 atoms, 480 k-points): 14 s on 16 vCPUs (AMD EPYC).", "Together these used 19 vCPU-minutes."]}}